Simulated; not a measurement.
{"series": "Scattering at Cu2Al3(11-20), with one point defect in a cell", "what_changes": "the defect", "about": "These values are gathered from the members' own records, and the series may have further members that aren't given here. A pair of members is compared in the methods that have both. The methods disagree on it if two put it in opposite orders, each by more than any stated margin, and it's otherwise too close to tell if one is within that margin. Signs are counted likewise. A percentage is null where the mean size is within the margin. Agreement between methods doesn't show that they're right.", "quantities": [{"quantity": "drift_lost", "methods_and_checks": ["Plane-wave PAW DFT in the DFT code gave the probabilities with which the face reflects each Bloch state at the Fermi level of a half-infinite crystal into each other one. Boltzmann's equation then gave what that costs a current along the face, with the crystal's own band velocities and one mean free path for all states. Nothing is fitted. Structures were relaxed in r²SCAN (with rVV10 under a sheet), in cells about 1 nm wide, but for steps and ordered layers. A learned potential first relaxed any defects and roughness, and annealed or melted any cover that was laid at random, which may have ordered. All methods share those structures. Faces and their endings were chosen by their geometry, and not by their energies. drift_lost is 0 for a face that keeps every electron's velocity along it, and 1 for a diffuse one, and it passes 1 where electrons are turned back. One minus it is the specularity that gives a thick film the same resistivity under Fuchs' boundary condition on this crystal's own Fermi surface. That isn't the one that the free-electron formula would fit, nor the share that keeps its wavevector. The added resistivity times the thickness is for one such face on a film that is much thicker than the mean free path, and doesn't depend on that path. Both are means over the current's directions in the face, unless one is named. A point defect's cross-section is the rise in drift_lost over the flat bare face's, times the area for each defect. The atoms are frozen. Left out are roughness on scales beyond the cell, any conduction by surface states or by a covering layer itself, collisions while an electron lingers at the face, and a thin film's own quantised bands. This method missed its lab check. The main method differed from 14 measured rises in resistivity of thin single-crystal films, of 6 elemental metals, by a factor of 1.8 on average (all too low), with a guessed roughness or cover and the other face diffuse. In the one magnet it was over fourfold too low. It differed from 12 measured effects of covering or roughening a face by a factor of 2.0 on average, and on differences between one metal's covers did hardly better than predicting none. Nearly all of those measurements are from one laboratory. No compound has a firm check. Earlier calculations of scattering at faces missed too. For adsorbates in eight small cells, a cutoff of 570 eV, a thicker slab and a denser self-consistent mesh each moved drift_lost by at most 1.5%, four times the summed k-points by at most 3% (but one bare face's by 7%), and a deeper and finer relaxation by at most 6%. Cells 1.5 times as wide moved it by at most 3% for four rough faces and by +13% for an oxidised one, and raised four lone adsorbates' cross-sections by 0 to 23%. A smearing of 0.2 eV can itself change a face's reflections. Quantum wave packets, in tight-binding models fitted to DFT, were run on wide unrelaxed films 4 to 10 nm thick, with a lifetime of 15 fs. Their rise over the bulk's resistivity was the following multiple of this model's for the same finite film: 1.07 to 1.4 for rough Cu(111) and Cu(100), 1.4 to 1.6 for rough Rh(111), 1.6 to 2.4 for rough Mo(100), 0.8 to 0.9 for flat Cu(111), 1.2 to 1.3 for flat Rh(111), and 1.6 to 1.9 for flat Mo(100). On flat Cu(100) they gave a rise of 2 to 4%, where this model gives under 0.5%."], "members": [{"member": "flat and bare", "r²SCAN": 0.306, "PBEsol": 0.276, "LAK": 0.323}, {"member": "one adsorbed C in the cell", "note": "It has one in each 142 Å². Its own record has a doubt.", "r²SCAN": 0.673, "PBEsol": 0.645, "LAK": 0.674}, {"member": "one adsorbed Cl in the cell", "note": "It has one in each 142 Å². Its own record has a doubt.", "r²SCAN": 0.425, "PBEsol": 0.384, "LAK": 0.43}, {"member": "one adsorbed F in the cell", "note": "It has one in each 142 Å². Its own record has a doubt.", "r²SCAN": 0.428, "PBEsol": 0.386, "LAK": 0.432}, {"member": "one adsorbed N in the cell", "note": "It has one in each 142 Å². Its own record has a doubt.", "r²SCAN": 0.607, "PBEsol": 0.577, "LAK": 0.613}, {"member": "one adsorbed O in the cell", "note": "It has one in each 142 Å². Its own record has a doubt.", "r²SCAN": 0.456, "PBEsol": 0.431, "LAK": 0.461}], "agreement": {"margin": 0.02, "all methods": {"on_each_member's_sign": {"agree": 6, "disagree": 0}, "on_each_pair's_order": {"agree": 14, "disagree": 0, "too_close_to_tell": 1}}, "PBEsol against r²SCAN": {"on_each_member's_sign": {"agree": 6, "disagree": 0}, "on_each_pair's_order": {"agree": 14, "disagree": 0, "too_close_to_tell": 1}, "mean_difference": -0.0327, "mean_absolute_difference_as_percent_of_the_mean_size": 6.8, "mean_absolute_difference_in_changes_between_members_as_percent_of_their_mean_size": 5.1}, "LAK against r²SCAN": {"on_each_member's_sign": {"agree": 6, "disagree": 0}, "on_each_pair's_order": {"agree": 14, "disagree": 0, "too_close_to_tell": 1}, "mean_difference": 0.00633, "mean_absolute_difference_as_percent_of_the_mean_size": 1.3, "mean_absolute_difference_in_changes_between_members_as_percent_of_their_mean_size": 3.6}}}]}